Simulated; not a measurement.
{"formula": "MgAg4Al2", "space_group": "R-3m", "property": "orbital make-up of the electronic states", "method": {"name": "r²SCAN, with Löwdin's projections of the states", "program": "our DFT code", "known_error": "In our tests on 61 crystals, our DFT code and VASP agreed within 0.05 eV on a centre and 1 point on a share nine times in ten, but another choice of orbitals often changes a share by 10 to 60% of itself, and typically moves a centre by 0.1 eV, or by 0.3 for an early metal's d and 0.7 for a metal's p."}, "notes": ["Our DFT code projects the states on free atoms' orbitals, made orthogonal by Löwdin's method, and our own script averages over energy, so counts and shares are approximate.", "A shell's centre is the mean energy of the middle 80% of its filled states, over all its element's atoms, and its marks are the means around their 10% and 90% points. Its count includes its share of the bonds, so a formally empty shell has one too.", "Energies are from the Fermi level, and states are counted down to −12 eV, or −17 for Al 3p. A shell may have gaps between its marks, so its centre is a mean and needn't be a level. Weight in a distant band can pull a mark far out, and the centre too.", "Densities of states are of both spins, and are converged to about 5%, except beside narrow peaks and in dips. Those at the Fermi level are averaged over about 0.1 eV, so beside a steep edge they take in its tail.", "The rest of the states lies in shells that aren't named, such as most elements' outer s, or in no orbital, as between the atoms. Most metals' empty p shells aren't projected on, so their neighbours' counts and shares take in part of that weight."], "structure": {"cell": {"a": 4.514, "c": 21.009}, "sites": [["Mg", "3a", 0, 0, 0], ["Ag", "6c", 0, 0, 0.1314], ["Ag", "6c", 0, 0, 0.3958], ["Al", "6c", 0, 0, 0.2573]], "relaxed_in": "r²SCAN", "starting_structure": "a calculated one from the Alexandria database"}, "values": {"filled_shells": {"Ag 4d": {"electrons_per_atom": 9.8, "centre_eV": -5.53, "lower_mark_eV": -6.5, "upper_mark_eV": -4.4}, "Al 3p": {"electrons_per_atom": 2.9, "centre_eV": -3.19, "lower_mark_eV": -6.6, "upper_mark_eV": -0.6}}, "states_at_the_fermi_level_per_eV_per_atom": 0.26, "mean_states_per_eV_per_atom_in_ranges_from_the_fermi_level": {"−1.5 to 0 eV": 0.29, "−0.3 to 0 eV": 0.24, "0 to 0.3 eV": 0.28, "0 to 1.5 eV": 0.28}, "shares_at_the_fermi_level_percent": {"Al 3p": 55, "Ag 4d": 11, "the rest": 34}, "states_at_the_fermi_level_per_eV_per_atom_of_its_element": {"Ag 4d": 0.051, "Al 3p": 0.49}}, "ground_state": {"method": "r²SCAN", "program": "our DFT code", "energy_above_hull_meV_per_atom": 73, "magnetic_order": "none"}, "notes_on_the_results": {"notes": ["Within 1.5 eV of the Fermi level the density of states, per eV and atom and averaged over about 0.1 eV, is highest (0.34) at the lower end of that range. Within 1.5 eV of the Fermi level it is lowest (0.24) at −0.20 eV."]}, "run_times": {"this_property": ["Our DFT code, r²SCAN single point with density of states (7 atoms, 9×9×9 k-mesh, 17×17×17 k-mesh for the density of states): 16 s on 16 vCPUs (AMD EPYC)."]}}